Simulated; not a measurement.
{"formula": "EuGe3I8", "space_group": "P3m1", "property": "relaxed structure and formation energy", "method": {"name": "r²SCAN+rVV10", "program": "our DFT code", "known_error": "On layered crystals in our tests, it missed measured formation enthalpies by 0.08 eV per atom and volumes by 1.9% on average. Its competing phases and elements may have used any of our builds. Put on one zero, their energies agreed within 0.13 meV per atom in nine of ten, but about one magnetic run in fifty ended in another state."}, "notes": ["A learned potential took the relaxation's first steps, and DFT finished it. No distortion of lower symmetry was looked for, except any that an order of spins or orbitals brings, so the crystal may be unstable against one.", "The values with spin–orbit coupling rest on a further run, with no atom moved and the spins started along c. All the others leave it out. In our tests on six compounds, our DFT code and VASP differed by 0.01 eV per atom on average in the coupling's effect on the formation energy.", "The hull is built from a list of measured and predicted phases of these elements, in the same method. Most of those were relaxed by a learned potential and then loosely by DFT, which in a few left the potential's cell as it was.", "A label such as Ge1 counts that element's sites, in the structure's order.", "Our list of phases has no other structure of this formula, so none was compared.", "r²SCAN can make the volume of a compound of divalent Eu 5% too small.", "Its two gaps alone don't show whether spin–orbit coupling has inverted the bands.", "With spin–orbit coupling a gap in r²SCAN+rVV10 is usually too narrow, unless the bands are inverted, so it needn't be nearer the real one than the gap without.", "r²SCAN+rVV10 can choose the wrong magnetic order, or give one to a crystal that really has none."], "caution": "Some of these results are doubtful; see the notes after them.", "values": {"formation_energy_eV_per_atom": -0.678, "energy_above_hull_meV_per_atom": 18, "cohesive_energy_eV_per_atom": 2.86, "band_gap_eV": 0.3, "gap_is_direct": true, "least_direct_gap_eV": 0.3, "density_g_per_cm3": 5.15, "volume_Å3_per_atom": 37.25, "magnetic_order": "ferromagnetic", "kind_of_order_is_decided_in_this_method": false, "net_moment_μB_per_formula_unit": 7.0, "formation_energy_with_spin_orbit_eV_per_atom": -0.663, "band_gap_with_spin_orbit_eV": 0.14, "dimensions_of_bonding": 2, "is_polar": true, "nearest_neighbours_Å": {"Ge–I": 3.02, "Eu–I": 3.18}, "neighbours": {"Eu": "6 I at 3.18 Å [EuI₆ octahedron, angles 85 to 95°]", "Ge1, Ge2 and Ge3": "6 I at 3.02 Å [GeI₆ octahedron]", "I1, I2, I3, I6, I7 and I8": "3 Ge at 3.02 Å", "I4 and I5": "3 Eu at 3.18 Å"}, "lowest_mixture_of_other_formulas": [{"formula": "GeI2", "space_group": "P-3m1", "share_of_atoms": 0.75, "formation_energy_eV_per_atom": -0.309}, {"formula": "EuI2", "space_group": "Pnma", "share_of_atoms": 0.25, "formation_energy_eV_per_atom": -1.856, "structure_is_from": "the Materials Project"}], "energy_above_that_mixture_meV_per_atom": 18}, "structure": {"cell": {"a": 4.308, "c": 27.806}, "sites": [["Eu", "1a", 0, 0, 0], ["Ge", "1a", 0, 0, 0.2551], ["Ge", "1b", "1/3", "2/3", 0.5], ["Ge", "1b", "1/3", "2/3", 0.7443], ["I", "1a", 0, 0, 0.4385], ["I", "1a", 0, 0, 0.6828], ["I", "1b", "1/3", "2/3", 0.1936], ["I", "1b", "1/3", "2/3", 0.9287], ["I", "1c", "2/3", "1/3", 0.0713], ["I", "1c", "2/3", "1/3", 0.3166], ["I", "1c", "2/3", "1/3", 0.5616], ["I", "1c", "2/3", "1/3", 0.8058]], "relaxed_in": "r²SCAN+rVV10", "before_relaxation": {"source": "a guess, made by putting other elements into another crystal's structure, and relaxing or resizing it with learned potentials", "space_group": "P3m1", "cell": {"a": 4.353, "c": 29.766}, "sites": [["Eu", "1a", 0, 0, 0], ["Ge", "1a", 0, 0, 0.2515], ["Ge", "1b", "1/3", "2/3", 0.5002], ["Ge", "1b", "1/3", "2/3", 0.7493], ["I", "1a", 0, 0, 0.443], ["I", "1a", 0, 0, 0.692], ["I", "1b", "1/3", "2/3", 0.1943], ["I", "1b", "1/3", "2/3", 0.9338], ["I", "1c", "2/3", "1/3", 0.066], ["I", "1c", "2/3", "1/3", 0.3088], ["I", "1c", "2/3", "1/3", 0.5575], ["I", "1c", "2/3", "1/3", 0.8065]]}}, "notes_on_the_results": {"notes": ["Through its 6 I, Eu shares edges with 6 Eu. Through its 6 I, each Ge shares edges with 6 Ge.", "The strongest bonds, judged by their lengths, form layers, and the shortest contact between those is I–I at 4.19 Å.", "The formation energy is relative to distorted bcc Eu (antiferromagnetic in r²SCAN+rVV10), diamond Ge and solid I₂.", "The magnetic order is undecided, since the lowest states are too close to rank with confidence.", "The band gap is direct, at A. Both edges of the gap belong to the majority spin. The valence bands are as high at Γ, to within 0.01 eV. r²SCAN puts europium's filled 4f states too high, so the real gap may be much wider than r²SCAN's."]}, "run_times": {"relaxation_and_ground_state": ["The learned potential PET-OMat, first guess at the structure, which DFT may not use (12 atoms): 10 s on 4 vCPUs (AMD EPYC).", "Our DFT code, r²SCAN+rVV10 single point (12 atoms, 27 k-points, spin-polarised): 49 s on 4 vCPUs (Intel Xeon).", "Our DFT code, r²SCAN+rVV10 single point, 8 runs (spin-polarised): from 8 s (24 atoms, 49 k-points, light settings) to 91 s (48 atoms, 24 k-points, light settings) on 16 vCPUs, summing to 5.8 min.", "Our DFT code, r²SCAN+rVV10 relaxation, 5 runs (spin-polarised): from 20 s (12 atoms, 144 k-points, 2 steps) to 56 s (24 atoms, 81 k-points, 2 steps) on 16 vCPUs, summing to 2.8 min.", "Our DFT code, r²SCAN+rVV10 single point with band energies, 3 runs (12 atoms, spin-polarised): from 22 s (36 k-points, bands at 13 k-points) to 42 s (162 k-points, bands at 47 k-points) on 16 vCPUs (Intel Xeon), summing to 1.7 min.", "Our DFT code, r²SCAN+rVV10+SOC single point with band energies, 2 runs (12 atoms, 36 k-points): 41 s (with a search for the band edges over many further k-points) and 48 s (bands at 13 k-points) on 16 vCPUs (Intel Xeon).", "Together these used 3.2 vCPU-hours."]}}